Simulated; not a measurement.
{"formula": "BaPdBi2", "space_group": "Cmcm", "property": "Bader charges", "method": {"name": "r²SCAN+rVV10, with Bader's analysis of the density", "program": "our DFT code", "known_error": "In our tests on over 100 crystals, our DFT code's and VASP's mean charges of an element differed by 0.01 e in the median, and by about 0.3 e at most, in perchlorates, where our DFT code's match a calculation with all the electrons."}, "notes": ["Sites are numbered by element in the order of the structure's list, and are given only where an element's atoms differ by 0.05 e or more.", "A Bader charge is not an oxidation state: in a salt it's usually smaller, and in an alloy it also counts how the atoms share the space.", "Our own script averages the atoms' charges, and gives any maximum of the density on a bond between two like atoms of a non-metal or metalloid to those atoms.", "Electrons between the atoms, as in an electride, count as an atom's unless the density has a maximum there.", "The values leave out spin–orbit coupling."], "values": {"mean_charges_e": {"Ba": 1.28, "Pd": -0.64, "Bi": -0.32}, "charges_of_unlike_sites_e": {"Bi1": -0.59, "Bi2": -0.05}, "mean_basin_volumes_Å3": {"Ba": 29.2, "Pd": 23.5, "Bi": 34.7}}, "structure": {"cell": {"a": 5.007, "b": 19.07, "c": 5.115}, "sites": [["Ba", "4c", 0, 0.1072, 0.25], ["Pd", "4c", 0, 0.3127, 0.25], ["Bi", "4c", 0, 0.4552, 0.25], ["Bi", "4c", 0, 0.7483, 0.25]], "relaxed_in": "r²SCAN+rVV10", "starting_structure": "a calculated one from the Alexandria database"}, "ground_state": {"method": "r²SCAN+rVV10", "program": "our DFT code", "energy_above_hull_meV_per_atom": 0, "magnetic_order": "none"}, "run_times": {"this_property": ["Our DFT code, r²SCAN+rVV10 single point with Bader charges (8 atoms, 384 k-points): 14 s on 16 vCPUs (AMD EPYC)."]}}